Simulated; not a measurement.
{"formula": "BaMg2BiSb", "space_group": "P3m1", "property": "phonon spectrum", "method": {"name": "harmonic phonons by finite displacements in r²SCAN+rVV10", "program": "The DFT code for the forces and phonopy 4.13 for the interpolation, with our own scripts for the force constants and sums", "known_error": "In our tests of r²SCAN on insulators without moments, the highest optical frequency at Γ, without any longitudinal shift, was typically 1.3% from the measured one (91 crystals) and the entropy at 298 K 1.2% (62), with nine in ten within about 6 and 4%, but one soft polar mode was 30% too low."}, "notes": ["The force constants are from frozen waves at 4 distinct wavevectors, on a superlattice that is at least 9 Å across.", "The LO–TO splitting is from Born charges and ε∞ found by perturbation theory with r²SCAN.", "The optical frequencies at Γ are without the shift of the longitudinal modes.", "On a superlattice under 10 Å across the displacements may be off by 5% or more, since it has few of the long waves on which they rest.", "The sums over the modes are given whether or not the crystal survives to each temperature, and leave out anharmonicity and thermal expansion.", "An instability between the calculated wavevectors could be missed, as could a weak one to a uniform strain.", "The Debye temperature is that of a Debye spectrum with the same mean frequency, and can lie far from the usual one, which rests on the sound waves.", "The dispersion's lines are in the reciprocal axes of the conventional cell, and run from Γ up to the wave that doubles the primitive cell. A point with * is interpolated, which is least sure for the lowest branches, and can make a real mode imaginary. At ζ = 0 the longitudinal modes have their shift for that direction. On a superlattice under 10 Å across, a low mode with * can be off by half or more, as one was in our test of HfVGe.", "The vibrations are calculated without spin–orbit coupling, which can shift them with such heavy atoms.", "The remaining notes are on the crystal's structure and ground state.", "Without spin–orbit coupling, the gap in r²SCAN+rVV10 of a compound of Pb, Bi or Po can be far wider than the real one, as it is in PbTe and Bi₂Te₃.", "With spin–orbit coupling a gap in r²SCAN+rVV10 is usually too narrow, so it needn't be nearer the real one than the gap without."], "values": {"has_imaginary_modes": false, "highest_frequency_cm-1": 262, "optical_frequencies_at_gamma_cm-1": [62, 62, 84, 84, 97, 111, 202, 202, 213, 219, 219, 241], "highest_longitudinal_frequency_at_gamma_cm-1": 256, "frequencies_at_zone_boundary_cm-1": {"A": [37, 37, 49, 49, 61, 81, 86, 86, 126, 202, 202, 216, 219, 219, 256], "L": [44, 49, 70, 76, 85, 87, 94, 111, 118, 185, 190, 196, 213, 238, 262], "M": [52, 65, 66, 67, 78, 90, 96, 113, 118, 185, 189, 197, 213, 235, 256]}, "dispersion_cm-1": {"(ζ, 0, 0)": {"ζ = 0": [0, 0, 0, 62, 62, 84, 90, 97, 111, 202, 213, 219, 219, 230, 241], "ζ = 1/8*": [21, 23, 38, 64, 67, 84, 89, 99, 111, 200, 206, 216, 218, 234, 243], "ζ = 1/4*": [38, 43, 64, 66, 78, 85, 86, 103, 112, 195, 196, 209, 216, 236, 249], "ζ = 3/8*": [48, 58, 67, 68, 81, 88, 92, 110, 115, 187, 191, 201, 214, 236, 254], "ζ = 1/2": [52, 65, 66, 67, 78, 90, 96, 113, 118, 185, 189, 197, 213, 235, 256]}, "(ζ, ζ, 0)": {"ζ = 0": [0, 0, 0, 62, 62, 84, 90, 97, 111, 202, 213, 219, 219, 230, 241], "ζ = 1/6*": [41, 53, 63, 71, 79, 84, 90, 103, 112, 191, 195, 206, 216, 240, 246], "ζ = 1/4*": [53, 62, 65, 78, 87, 90, 97, 108, 112, 183, 186, 203, 219, 240, 245], "ζ = 1/3*": [58, 61, 63, 82, 91, 96, 100, 108, 110, 180, 182, 204, 226, 237, 241], "ζ = 1/2": [52, 65, 66, 67, 78, 90, 96, 113, 118, 185, 189, 197, 213, 235, 256]}, "(0, 0, ζ)": {"ζ = 0": [0, 0, 0, 62, 62, 84, 84, 103, 128, 202, 202, 213, 219, 219, 256], "ζ = 1/8*": [12, 12, 19, 61, 61, 84, 84, 101, 127, 202, 202, 214, 219, 219, 256], "ζ = 1/4*": [23, 23, 36, 58, 58, 85, 85, 95, 127, 202, 202, 215, 219, 219, 256], "ζ = 3/8*": [32, 32, 52, 53, 53, 86, 86, 87, 126, 202, 202, 215, 219, 219, 256], "ζ = 1/2": [37, 37, 49, 49, 61, 81, 86, 86, 126, 202, 202, 216, 219, 219, 256]}}, "density_of_states": {"bin_width_cm-1": 20, "percent_of_modes": [0, 2, 12, 14, 19, 12, 0, 0, 0, 13, 12, 7, 8, 0]}, "mean_frequency_cm-1": 133, "mean_frequency_by_element_cm-1": {"Ba": 81, "Mg": 205, "Bi": 75, "Sb": 101}, "debye_temperature_of_the_mean_frequency_K": 256, "widest_gap_cm-1": 51, "branch_groups": [{"branches": 9, "range_cm-1": [0, 128], "kinetic_energy_percent": {"Ba": 33, "Bi": 32, "Sb": 30}}, {"branches": 6, "range_cm-1": [179, 262], "kinetic_energy_percent": {"Mg": 92}}], "zero_point_energy_meV_per_atom": 24.8, "vibrational_free_energy_meV_per_atom": {"50 K": 24, "100 K": 18, "200 K": -8, "298 K": -44, "600 K": -200, "1000 K": -467}, "vibrational_entropy_J_per_K_mol_atoms": {"50 K": 6.6, "100 K": 16.7, "200 K": 31.1, "298 K": 40.4, "600 K": 57.4, "1000 K": 70.1}, "isochoric_heat_capacity_J_per_K_mol_atoms": {"50 K": 10.7, "100 K": 18.1, "200 K": 22.7, "298 K": 23.9, "600 K": 24.7, "1000 K": 24.8}, "isochoric_specific_heat_at_298_K_J_per_g_K": 0.231, "mean_on_site_force_constant_N_per_m": {"Ba": 58, "Mg": 63, "Bi": 86, "Sb": 86}, "rms_displacement_along_one_axis_at_298_K_Å": {"Ba": 0.106, "Mg": 0.114, "Bi": 0.102, "Sb": 0.099}, "rms_displacement_along_one_axis_at_0_K_Å": {"Ba": 0.041, "Mg": 0.062, "Bi": 0.036, "Sb": 0.04}, "rms_displacement_by_axis_at_298_K_Å": {"Ba": {"c": 0.106, "perpendicular to c": 0.107}, "Mg": {"c": 0.111, "perpendicular to c": 0.116}, "Bi": {"c": 0.098, "perpendicular to c": 0.103}, "Sb": {"c": 0.098, "perpendicular to c": 0.099}}}, "structure": {"cell": {"a": 4.817, "c": 8.196}, "sites": [["Ba", "1a", 0, 0, 0], ["Mg", "1b", "1/3", "2/3", 0.3712], ["Mg", "1c", "2/3", "1/3", 0.6168], ["Bi", "1b", "1/3", "2/3", 0.7319], ["Sb", "1c", "2/3", "1/3", 0.2647]], "relaxed_in": "r²SCAN+rVV10", "starting_structure": "a calculated one from the Open Quantum Materials Database"}, "ground_state": {"method": "r²SCAN+rVV10", "program": "dft", "energy_above_hull_meV_per_atom": 2, "magnetic_order": "none"}, "notes_on_the_results": {"notes": ["The zone's boundary is listed only where a wave doubles the cell. The softest mode there has 60% of its kinetic energy on Bi and 29% on Ba, and moves the atoms mostly perpendicular to c. Bi moves furthest."]}, "run_times": {"this_property": ["r²SCAN+rVV10 single point, 11 runs (5 atoms, 192 k-points): 12 to 20 s each on 4 vCPUs (AMD EPYC), summing to 3.2 min.", "r²SCAN+rVV10 single point, 25 runs (10 atoms, 96 k-points): 8 to 15 s each on 16 vCPUs (AMD EPYC), summing to 5.0 min.", "r²SCAN DFPT permittivity and Born charges with their ground state (5 atoms, 196 k-points, 405-point k-mesh for the density and further k-points of its own for the field's response): 33 s on 16 vCPUs (AMD EPYC).", "phonopy, phonon spectrum and thermal properties from given force constants (5 atoms): 2 s on 4 vCPUs (AMD EPYC).", "phonopy, phonon density of states from given force constants (5 atoms): 2 s on 4 vCPUs (AMD EPYC).", "phonopy, phonon dispersion from given force constants (5 atoms): 2 s on 4 vCPUs (AMD EPYC).", "Together these used 1.7 vCPU-hours."]}}